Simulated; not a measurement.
{"formula": "Ba3ZrIr2O9", "space_group": "P6_3/mmc", "property": "Bader charges", "method": {"name": "r²SCAN, with Bader's analysis of the density", "program": "our DFT code", "known_error": "In our tests on over 100 crystals, our DFT code's and VASP's mean charges of an element differed by 0.01 e in the median, and by about 0.3 e at most, in perchlorates, where our DFT code's match a calculation with all the electrons."}, "notes": ["Sites are numbered by element in the order of the structure's list, and are given only where an element's atoms differ by 0.05 e or more.", "A Bader charge is not an oxidation state: in a salt it's usually smaller, and in an alloy it also counts how the atoms share the space.", "Our own script averages the atoms' charges, and gives any maximum of the density on a bond between two like atoms of a non-metal or metalloid to those atoms.", "Electrons between the atoms, as in an electride, count as an atom's unless the density has a maximum there.", "The values leave out spin–orbit coupling.", "The remaining notes are on the crystal's structure and ground state.", "The ground state's two gaps alone don't show whether spin–orbit coupling has inverted the bands."], "caution": "The crystal's structure or ground state is in some doubt; see the notes after the results.", "values": {"mean_charges_e": {"Ba": 1.61, "Zr": 2.6, "Ir": 1.69, "O": -1.2}, "charges_of_unlike_sites_e": {"O1": -1.09, "O2": -1.26}, "mean_basin_volumes_Å3": {"Ba": 21.8, "Zr": 9.9, "Ir": 11.6, "O": 12.3}}, "structure": {"cell": {"a": 5.81, "c": 14.306}, "sites": [["Ba", "2b", 0, 0, 0.25], ["Ba", "4f", "1/3", "2/3", 0.0939], ["Zr", "2a", 0, 0, 0], ["Ir", "4f", "1/3", "2/3", 0.664], ["O", "6h", 0.506, 0.012, 0.25], ["O", "12k", 0.1703, 0.3406, 0.583]], "relaxed_in": "r²SCAN", "starting_structure": "a calculated one from the Materials Project"}, "ground_state": {"method": "r²SCAN", "program": "our DFT code", "energy_above_hull_meV_per_atom": 0, "magnetic_order": "none"}, "notes_on_the_results": {"notes": ["The remaining notes are on the crystal's structure and ground state.", "The ground state's bands, in r²SCAN, touch or overlap only slightly, and that functional can close a real gap."]}, "run_times": {"this_property": ["Our DFT code, r²SCAN single point with Bader charges (30 atoms, 324 k-points): 27 s on 16 vCPUs (AMD EPYC)."]}}